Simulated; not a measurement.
{"formula": "CrI2Cl", "space_group": "C2/m", "property": "band gap", "method": {"name": "HSE06, without phonons or spin–orbit coupling, but for the values that name the coupling", "program": "dft", "known_error": "In our tests on 44 magnetic insulators of 3d metals, HSE06 missed the measured gap, mostly an edge of absorption, by 0.7 eV on average, and was usually too wide."}, "notes": ["The least direct gap is taken within one spin.", "HSE06's band edges were sought on its k-mesh, at points where the ground state's bands lie at or near their edges, and where its own levels pointed to a narrower gap. So a place that symmetry doesn't fix is usually taken from those bands, and is only rough.", "That is with the moments along c, and is only an estimate, since a magnet's band edges may be other states in the two methods.", "Coordinates of k are in the reciprocal axes of the conventional cell.", "The remaining notes are on the crystal's structure and ground state.", "r²SCAN+U+rVV10 can choose the wrong magnetic order, or give one to a crystal that really has none."], "caution": "The crystal's structure or ground state is in some doubt; see the notes after the results.", "structure": {"cell": {"a": 6.819, "b": 11.196, "c": 6.928, "beta": 107.95}, "sites": [["Cr", "4g", 0, 0.157, 0], ["I", "8j", 0.2471, 0.3258, 0.2375], ["Cl", "4i", 0.1933, 0, 0.2036]], "relaxed_in": "r²SCAN+U+rVV10 (U = 1 eV on Cr)", "starting_structure": "a calculated one from the Open Quantum Materials Database"}, "values": {"band_gap_eV": 1.77, "gap_type": "indirect", "valence_top_at": "zone-boundary point k = (0, 1, 0)", "conduction_bottom_at": "near k = (0.09, 1, −0.41)", "least_direct_gap_eV": 1.9, "least_direct_gap_at": "near k = (0.26, 1, −0.29)", "band_gap_with_spin_orbit_eV": 1.69, "sizes_of_the_largest_moments_within_atomic_spheres_μB": {"Cr": 2.93}}, "ground_state": {"method": "r²SCAN+U+rVV10", "program": "dft", "energy_above_hull_meV_per_atom": 21, "band_gap_eV": 1.06, "band_gap_with_spin_orbit_eV": 0.98, "magnetic_order": "ferromagnetic", "kind_of_order_is_decided_in_this_method": false}, "notes_on_the_results": {"notes": ["Both edges belong to the majority spin.", "The gap with spin–orbit coupling is HSE06's, less the 0.08 eV that the coupling takes from the gap in r²SCAN+U+rVV10 on this structure.", "The remaining notes are on the crystal's structure and ground state.", "The magnetic order is undecided, since the lowest states are too close to rank with confidence.", "The gap depends on the order: in r²SCAN+U+rVV10 and on the same k-points, another state, with opposed spins and no net moment, has a gap that is 0.23 eV wider."]}, "run_times": {"this_property": ["HSE06 single point with band energies (8 atoms, 30 k-points, bands at 7 k-points, spin-polarised): 34 s on 16 vCPUs (Intel Xeon)."]}}